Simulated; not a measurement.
{"formula": "Sr6N3H2Br", "space_group": "P-3m1", "property": "effective masses", "method": {"name": "r²SCAN without spin–orbit coupling or phonons, as the bare bands' conductivity masses, averaged over each edge's carriers at 300 K", "program": "The DFT code and BoltzTraP2 26.3.1", "known_error": "We have no test on bands as narrow as its holes', whose masses depend strongly on the functional, and whose real carriers often hop as small polarons, while in our tests the electrons' masses of 12 semiconductors were 8% off HSE06's."}, "notes": ["A carrier's mass is the harmonic mean over directions.", "The distance to the next band is the least at one k-point, among the states within 0.1 eV of the edge.", "Values are capped at 50 mₑ. A heavier mass is only rough, and the interpolation's noise can make it far too light.", "The remaining notes are on the crystal's structure and ground state.", "The gap in r²SCAN is typically 20 to 30% too narrow, by our tests."], "values": {"electron_mass_mₑ": 0.96, "electron_masses_by_direction_mₑ": {"in the ab plane": 0.8, "along c": 1.6}, "electron_density_of_states_mass_mₑ": 1.9, "effective_density_of_conduction_states_at_300_K_per_cm3": 6.7e+19, "conduction_bottom_at": "M", "distance_to_the_next_conduction_band_eV": 0.06, "hole_mass_mₑ": 18, "hole_masses_by_direction_mₑ": {"in the ab plane": 12, "along c": "over 50"}, "hole_density_of_states_mass_mₑ": 27, "effective_density_of_valence_states_at_300_K_per_cm3": 3.5e+21, "valence_top_at": "M", "distance_to_the_next_valence_band_eV": 0.0}, "structure": {"cell": {"a": 3.852, "c": 19.945}, "sites": [["Sr", "2c", 0, 0, 0.2465], ["Sr", "2d", "1/3", "2/3", 0.0676], ["Sr", "2d", "1/3", "2/3", 0.6183], ["N", "1a", 0, 0, 0], ["N", "2d", "1/3", "2/3", 0.3142], ["H", "2d", "1/3", "2/3", 0.8429], ["Br", "1b", 0, 0, 0.5]], "relaxed_in": "r²SCAN", "starting_structure": "a calculated one, made by putting other elements into a structure from the Materials Project or the Crystallography Open Database and relaxing it with the learned potential PET-OMat"}, "ground_state": {"method": "r²SCAN", "program": "dft", "energy_above_hull_meV_per_atom": 4, "magnetic_order": "none"}, "notes_on_the_results": {"notes": ["Holes, whose edge lies at M: 12.2 mₑ in the ab plane and 200 along c, with a harmonic mean of 17.8. Their density-of-states mass, with all bands and valleys, is 27.0 mₑ. At the edge's own wavevector, the next band lies 0.03 eV lower. Among the states within 0.1 eV of the edge, that vertical distance falls to zero."]}, "run_times": {"this_property": ["r²SCAN single point with band energies, 2 runs (12 atoms, 36 k-points): 13 s (bands at 12 k-points) and 19 s (bands at 38 k-points) on 4 vCPUs (Intel Xeon).", "r²SCAN single point with band energies, 3 runs (12 atoms, 36 k-points): from 7 s (bands at 88 k-points) to 22 s (bands at 320 k-points) on 16 vCPUs, summing to 39 s.", "BoltzTraP2, band interpolation and Boltzmann transport (12 atoms, 12 bands, 106 irreducible k-points): 10 s on 4 vCPUs (AMD EPYC).", "Together these used 13 vCPU-minutes."]}}